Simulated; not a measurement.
{"formula": "Nb3Fe8Pt", "space_group": "R3m", "property": "relaxed structure and formation energy", "method": {"name": "r²SCAN", "program": "dft", "known_error": "On magnetic metals in our tests, it missed measured formation enthalpies by 0.08 eV per atom and volumes by 2% on average. Its competing phases and elements may have used any of our builds. Put on one zero, their energies agreed within 0.13 meV per atom in nine of ten, but about one magnetic run in fifty ended in another state."}, "notes": ["A learned potential took the relaxation's first steps, and DFT finished it. No distortion of lower symmetry was looked for, except any that an order of spins or orbitals brings, so the crystal may be unstable against one.", "The values with spin–orbit coupling rest on a further run, with no atom moved and the spins started along c. All the others leave it out.", "The hull is built from a list of measured and predicted phases of these elements, in the same method. Most of those were relaxed by a learned potential and then loosely by DFT, which in a few left the potential's cell as it was.", "In our tests the cohesive energies of 22 transition metals missed by 0.4 eV per atom on average, and a compound carries its elements' errors in proportion.", "The states at the Fermi level are averaged over about 0.1 eV.", "A label such as Nb1 counts that element's sites, in the structure's order.", "The formation energy is relative to bcc Nb, ferromagnetic bcc Fe and fcc Pt.", "Our list of phases has no other structure of this formula, so none was compared.", "r²SCAN puts the magnetic metals Cr, Fe and Co too low in energy beside many of their compounds, so one that has been made can seem unstable, most of all where that element is among its competing phases. In our tests, the formation energies of CoSb, Co₂P, Zr₂Co, HfCo₂, FeGe, FeSi and Cr₃Si lay about 0.1 to 0.2 eV per atom above measured ones, but those of Pt's alloys with Cr or Fe (CrPt₃, FePt, FePt₃ and Fe₃Pt) lay about as far below.", "r²SCAN can give a metal moments that are too large, or that the real one lacks, and can choose the wrong order."], "values": {"formation_energy_eV_per_atom": -0.101, "energy_above_hull_meV_per_atom": 51, "cohesive_energy_eV_per_atom": 5.29, "band_gap_eV": 0.0, "states_at_fermi_level_per_eV_per_atom": 0.93, "unenhanced_sommerfeld_coefficient_mJ_per_K2_per_mol_of_atoms": 2.2, "density_g_per_cm3": 9.55, "volume_Å3_per_atom": 13.34, "magnetic_order": "ferrimagnetic", "kind_of_order_is_decided_in_this_method": true, "net_moment_μB_per_formula_unit": 16.99, "formation_energy_with_spin_orbit_eV_per_atom": -0.102, "band_gap_with_spin_orbit_eV": 0.0, "states_at_fermi_level_with_spin_orbit_per_eV_per_atom": 0.92, "dimensions_of_bonding": 3, "is_polar": true, "nearest_neighbours_Å": {"Fe–Fe": 2.4, "Nb–Fe": 2.79, "Fe–Pt": 2.82}, "neighbours": {"Nb1": "12 Fe (3 at 2.79, 3 at 2.82 and 6 at 2.87 Å), 3 Pt at 2.93 Å and 1 Nb at 3.02 Å", "Nb2": "12 Fe (9 at 2.83 and 3 at 2.85 Å) and 4 Nb (3 at 3.00 and 1 at 3.02 Å)", "Nb3": "12 Fe (6 at 2.79, 3 at 2.85 and 3 at 2.92 Å), 1 Pt at 2.90 Å and 3 Nb at 3.00 Å", "Fe1": "6 Fe (3 at 2.41 and 3 at 2.43 Å), 3 Nb at 2.82 Å and 3 Pt at 2.83 Å [icosahedron]", "Fe2": "6 Fe (3 at 2.42 and 3 at 2.44 Å) and 6 Nb (3 at 2.83 and 3 at 2.85 Å) [icosahedron]", "Fe3": "6 Fe at 2.40 to 2.43 Å, 1 Pt at 2.82 Å and 5 Nb (2 at 2.83, 2 at 2.87 and 1 at 2.92 Å) [icosahedron]", "Fe4": "6 Fe at 2.41 to 2.44 Å, 4 Nb (3 at 2.79 and 1 at 2.85 Å) and 2 Pt at 2.85 Å [icosahedron]", "Pt": "12 Fe (3 at 2.82, 3 at 2.83 and 6 at 2.85 Å) and 4 Nb (1 at 2.90 and 3 at 2.93 Å)"}, "lowest_mixture_of_other_formulas": [{"formula": "Fe", "share_of_atoms": 0.667}, {"formula": "Nb3Pt", "space_group": "Pm-3n", "share_of_atoms": 0.333, "formation_energy_eV_per_atom": -0.457, "structure_is_from": "the Materials Project"}], "energy_above_that_mixture_meV_per_atom": 51}, "structure": {"cell": {"a": 4.832, "c": 23.748}, "sites": [["Nb", "3a", 0, 0, 0], ["Nb", "3a", 0, 0, 0.1271], ["Nb", "3a", 0, 0, 0.5067], ["Fe", "3a", 0, 0, 0.3155], ["Fe", "3a", 0, 0, 0.8145], ["Fe", "9b", 0.1654, 0.8346, 0.3984], ["Fe", "9b", 0.1672, 0.8328, 0.8985], ["Pt", "3a", 0, 0, 0.6288]], "relaxed_in": "r²SCAN", "before_relaxation": {"source": "a calculated one from the Open Quantum Materials Database", "space_group": "R3m", "cell": {"a": 4.781, "c": 23.413}, "sites": [["Nb", "3a", 0, 0, 0], ["Nb", "3a", 0, 0, 0.1265], ["Nb", "3a", 0, 0, 0.5078], ["Fe", "3a", 0, 0, 0.316], ["Fe", "3a", 0, 0, 0.8151], ["Fe", "9b", 0.1663, 0.8337, 0.3992], ["Fe", "9b", 0.1675, 0.8325, 0.8982], ["Pt", "3a", 0, 0, 0.6296]]}}, "notes_on_the_results": {"notes": ["The relaxed crystal is itself among the listed phases, one from OQMD."]}, "run_times": {"relaxation_and_ground_state": ["The learned potential PET-OMat, first guess at the structure, which DFT may not use (12 atoms): 8 s on 4 vCPUs (Intel Xeon).", "r²SCAN single point, 2 runs (12 atoms, spin-polarised): 59 s (64 k-points) and 72 s (256 k-points, light settings) on 4 vCPUs (Intel Xeon).", "r²SCAN relaxation (12 atoms, 256 k-points, spin-polarised, 6 steps): 58 s on 4 vCPUs (AMD EPYC 9R45).", "r²SCAN relaxation, 3 runs (spin-polarised): from 39 s (24 atoms, 128 k-points, 5 steps) to 96 s (24 atoms, 120 k-points, 8 steps) on 16 vCPUs, summing to 3.0 min.", "r²SCAN single point, 18 runs: from 18 s (12 atoms, 256 k-points, spin-polarised, light settings) to 7.8 min (24 atoms, 250 k-points, spin-polarised) on 4 vCPUs, summing to 31 min.", "r²SCAN single point, 4 runs (spin-polarised, light settings): from 17 s (24 atoms, 128 k-points) to 63 s (12 atoms, 256 k-points) on 16 vCPUs, summing to 2.5 min.", "r²SCAN single point (24 atoms, 128 k-points, spin-polarised, light settings): 4 s on one H100 GPU.", "r²SCAN single point with band energies (12 atoms, 784 k-points, bands at 154 k-points, spin-polarised): 1.8 min on 4 vCPUs (Intel Xeon 6975P-C).", "r²SCAN single point with density of states (12 atoms, 108 k-points, 864-point k-mesh for the density of states, spin-polarised): 47 s on 4 vCPUs (Intel Xeon 6975P-C).", "r²SCAN+SOC single point with density of states (12 atoms, 108 k-points, 864-point k-mesh for the density of states): 3.1 min on 4 vCPUs (Intel Xeon 6975P-C).", "Together these used 4.1 vCPU-hours and 4 s of an H100."]}}